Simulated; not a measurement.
{"formula": "Gd2Cu2Cd", "space_group": "P4/mbm", "property": "surface energy and work function", "of": {"face": "(1 1 0)", "termination": "half a plane of Cd, with Gd at 0.81 Å beneath it as cut"}, "method": {"name": "r²SCAN on a slab", "program": "dft", "known_error": "In our r²SCAN tests on four faces of Fe and Ni, work functions were 0.25 to 1.0 eV too low, and Fe's mean surface energy matched measurement; other magnets' are untested."}, "notes": ["The slab was started in the crystal's magnetic order, and no other was tried at the face.", "The surface stress is rough: in our test on one face of a metal, it went from 0.8 to 1.9 N/m with the mesh and the thickness.", "The moments are sizes, for each element's outermost atoms, however deep those lie. Each is within a sphere whose radius is about 0.4 of its atom's shortest bond, so a change in that bond at the face changes the value by that alone.", "The cut leaves half of one plane on each side, and a face that ends in a whole plane can have very different values.", "The cut breaks 19.8 Gd–Cd (3.37 Å), 9.9 Cu–Cd (3.00 Å) and 9.9 Gd–Cu (2.90 Å) bonds per nm², for the two new faces together.", "The slab is bare and stoichiometric. A learned potential (PET-OMat, with Tb for Gd) chose its cut and starting positions, from which r²SCAN relaxed it. A reconstruction may have been missed, and no other thickness was tried.", "The remaining notes are on the crystal's structure and ground state.", "r²SCAN can choose the wrong magnetic order in a metal."], "structure": {"cell": {"a": 7.525, "c": 3.798}, "sites": [["Gd", "4g", 0.1742, 0.6742, 0], ["Cu", "4h", 0.3807, 0.8807, 0.5], ["Cd", "2b", 0, 0, 0.5]], "relaxed_in": "r²SCAN", "starting_structure": "a calculated one from the Open Quantum Materials Database", "slab": {"atoms": 20, "thickness_A": 10.6, "surface_cell": {"a": 3.8, "b": 10.64, "gamma": 90.0}}}, "values": {"surface_energy_J_per_m2": 1.21, "work_function_eV": 3.62, "tensile_surface_stress_averaged_over_directions_N_per_m": 0.5, "outer_atoms_move_out_from_slab_middle_A": {"Cd": -0.28}, "moment_within_spheres_of_topmost_atoms_μB": {"Gd": 7.23}, "their_moment_within_spheres_in_the_crystal_μB": {"Gd": 7.18}}, "ground_state": {"method": "r²SCAN", "program": "dft", "energy_above_hull_meV_per_atom": 11, "magnetic_order": "ferromagnetic"}, "notes_on_the_results": {"notes": ["Another cut of this face gives 1.22 J/m², as the mean of its two sides.", "The remaining notes are on the crystal's structure and ground state.", "The crystal lies 11 meV per atom above another structure of this formula, one built by analogy with a form of Nd₂Cu₂Cd, in space group Cmmm."]}, "run_times": {"this_property": ["The learned potential PET-OMat, first guess at the structure, which DFT may not use (10 atoms): 9 s on 4 vCPUs (AMD EPYC).", "The learned potential PET-OMat, screening and relaxations of candidate slabs, 3 runs (at most 96 atoms): from 34 s (1 face) to 4.0 min (11 faces) on 16 vCPUs (AMD EPYC), summing to 5.2 min.", "r²SCAN relaxation in a fixed cell, 5 runs (spin-polarised, cell with vacuum): from 60 s (20 atoms, 50 k-points, 4 steps) to 3.9 min (40 atoms, 30 k-points, 5 steps) on 16 vCPUs, summing to 11 min.", "r²SCAN single point, 9 runs (spin-polarised): from 64 s (10 atoms, 1,080 k-points) to 4.4 min (20 atoms, 90 k-points, cell with vacuum) on 16 vCPUs, summing to 21 min.", "Together these used 10 vCPU-hours.", "These runs were for 5 cuts of its faces together."]}}